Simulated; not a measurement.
{"material": "amorphous La₄₀Hf₃₃Al₂₇ oxide", "nominal_atomic_percent": {"Al": 10.13, "Hf": 12.38, "La": 15.01, "O": 62.48}, "how_its_cells_were_made": "The learned potential PET-MAD-S 1.6 cooled 6 melts of about 98 atoms (starting temperature 4200 to 4500 K) at 92 to 99 K/ps, with its pressure corrected to DFT's, to 45% of their starting temperature, and then to 300 K in a few ps. VASP, in r²SCAN+rVV10 without spin, then relaxed each glass's atoms and volume at 0 K. Springs kept the hot anions from pairing. So fast a quench leaves more disorder than a real glass has, and the composition may really crystallise or unmix.", "cell": "Number 6 of 6. One cell's values scatter about the glass's.", "atoms_in_the_cell": {"Al": 10, "Hf": 12, "La": 14, "O": 60}, "structure": {"method": "A learned potential's quench, last relaxed in r²SCAN+rVV10 by our DFT code.", "cubic_cell_side_angstrom": 10.93, "positions_angstrom": {"Al": [[2.09, 0.0, 4.38], [8.84, 0.05, 3.92], [0.73, 8.51, 1.02], [7.79, 0.37, 6.26], [0.47, 0.87, 10.01], [0.76, 0.73, 1.86], [9.42, 2.31, 2.14], [4.94, 0.44, 4.68], [6.85, 6.68, 3.13], [2.09, 0.29, 7.01]], "Hf": [[4.03, 8.77, 2.34], [9.9, 5.62, 2.23], [0.6, 4.03, 10.9], [9.07, 9.83, 0.78], [7.93, 0.93, 9.33], [3.94, 5.63, 9.41], [9.37, 5.72, 5.76], [3.76, 3.05, 6.07], [1.37, 5.69, 7.43], [4.27, 5.97, 4.84], [3.73, 7.96, 7.22], [5.2, 0.27, 7.84]], "La": [[5.93, 0.66, 1.38], [2.7, 9.48, 9.91], [10.49, 9.53, 7.33], [7.0, 3.44, 4.17], [1.18, 7.66, 4.27], [3.55, 4.85, 1.85], [9.48, 6.8, 9.5], [6.31, 8.04, 10.63], [6.98, 4.2, 0.31], [7.12, 8.25, 6.66], [3.68, 2.38, 9.88], [0.82, 3.34, 4.09], [6.78, 4.49, 7.8], [10.63, 2.68, 7.59]], "O": [[4.87, 9.2, 8.39], [2.44, 8.35, 1.05], [8.54, 8.02, 0.45], [7.84, 6.73, 4.66], [3.26, 0.54, 8.45], [0.26, 8.66, 10.26], [9.54, 3.74, 3.14], [2.61, 6.64, 5.98], [0.89, 2.52, 9.62], [0.86, 10.67, 5.6], [9.77, 4.9, 0.34], [9.72, 0.4, 10.26], [8.14, 10.3, 2.47], [0.73, 0.34, 8.33], [8.05, 2.92, 9.35], [10.86, 2.22, 1.09], [2.53, 7.0, 8.68], [1.84, 1.25, 3.17], [10.86, 7.09, 6.67], [2.44, 9.44, 3.56], [4.87, 10.5, 3.18], [5.91, 7.91, 2.32], [0.29, 5.04, 9.01], [8.27, 6.27, 7.33], [1.88, 2.15, 6.39], [5.15, 6.61, 8.13], [5.2, 4.08, 9.48], [2.28, 9.33, 7.32], [3.3, 6.9, 3.26], [5.59, 5.39, 3.36], [8.67, 8.65, 8.37], [4.97, 7.73, 5.6], [2.98, 4.29, 4.47], [10.13, 1.06, 3.2], [5.27, 4.56, 5.91], [1.73, 0.45, 0.25], [7.34, 5.96, 9.87], [6.02, 10.74, 5.9], [8.43, 3.97, 5.97], [4.82, 2.89, 1.07], [7.17, 10.67, 7.9], [7.39, 10.45, 10.81], [7.89, 5.71, 2.11], [7.75, 2.29, 1.68], [4.99, 2.19, 4.5], [0.03, 10.01, 1.72], [8.76, 9.95, 5.45], [7.85, 1.3, 4.72], [10.93, 7.34, 2.07], [1.05, 4.58, 1.95], [9.01, 1.1, 7.39], [5.08, 2.23, 7.3], [4.61, 9.65, 0.56], [3.42, 0.28, 5.59], [10.62, 5.86, 4.14], [0.21, 4.47, 6.24], [2.59, 4.49, 10.62], [5.78, 1.1, 9.65], [2.97, 4.39, 7.68], [4.63, 6.32, 0.21]]}}, "density": {"method": "The volume that VASP's r²SCAN+rVV10 gave after the learned potential's quench.", "known_error": "It was 4% from the measured density (root mean square) in 45 oxide glasses and dense films.", "g_per_cm3": 6.76}, "thermal_conductivity": {"method": "Calculated by the harmonic theory of Allen and Feldman, in r²SCAN+rVV10 without spin, by our plane-wave PAW DFT code. That relaxed the cell's atoms again at its volume, to 0.003 eV/Å, and found its force constants by perturbation theory, at 500 eV and Γ. They were interpolated to 4×4×4 wavevectors, with the long-ranged forces of the Born charges. A mode's diffusivity sums its couplings to the others by the heat flux, and we gave that sum's delta function a Gaussian's standard deviation of 1.1 meV, which is four spacings of the lower half of the modes. The modes have Bose–Einstein statistics, and the structure is frozen at every temperature. Anharmonicity, the long free paths of sound waves, any electrons' heat and a film's interfaces are left out.", "known_error": "It usually reads low, and it failed its check on films. For about 55 bulk oxide glasses at room temperature, it gave a median 0.8 of the measured value, and 0.65 to 1.1 for eight in ten. About a quarter of those were measured as diffusivities, which we multiplied by our own heat capacities. For 19 oxide and nitride films the median was 0.8 too, but that range was 0.5 to 1.6, and it predicted the changes between one laboratory's films no better than assuming none. In–Zn and In–Ga–Zn oxides read 0.45 to 0.75, and no oxide of Hf or Zr could be checked. Other temperatures are nearly unchecked, and the cold values can be much lower still, as Si₃N₄'s was at 100 K.", "at_300_k_w_per_m_k": 0.781, "along_x_y_and_z_at_300_k_w_per_m_k": [0.759, 0.725, 0.859], "by_temperature_w_per_m_k": {"100 K": 0.397, "150 K": 0.544, "200 K": 0.651, "250 K": 0.727, "300 K": 0.781, "400 K": 0.847, "500 K": 0.884, "600 K": 0.906}}, "dielectric_response": {"method": "Perturbation theory in r²SCAN+rVV10 by our DFT code, on a shifted 2×2×2 mesh, with the ions' part from the harmonic modes at Γ. One soft mode can dominate that part in a cell.", "known_error": "These weren't themselves checked against measurements. In 356 oxide cells both constants were a median 2% above those of a method in VASP, whose static constant erred by about 25% against measured oxides. That one was 1.6 to 1.8 times too high for five of nine films with much La or Zr, and only 0.4 to 0.6 of the four highest measured constants, those of Nb₂O₅, SrTa₂O₆, LaLuO₃ and a bismuth borate.", "electronic_dielectric_constant": 3.95, "static_dielectric_constant": 20.9, "mean_born_charges_e": {"Al": 2.86, "Hf": 4.68, "La": 4.13, "O": -2.37}}, "run_times": ["r²SCAN+rVV10 relaxation, perturbation theory with a field and Allen–Feldman sums in our DFT code (96 atoms): 619 s on 16 vCPUs (AMD EPYC)."]}